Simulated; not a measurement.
{"formula": "Sc4Pd2CuIn", "space_group": "R-3m", "property": "plasma frequency and Fermi velocity", "method": {"name": "r²SCAN", "program": "The DFT code and BoltzTraP2 26.3.1", "known_error": "In our tests on 28 metals, its plasma frequencies missed the measured ones by 13% in the median and were mostly too high, most of all in the magnets Fe and FeSn, at 1.7 and 2.6 times the measured."}, "notes": ["BoltzTraP2 interpolated the bands from 396 irreducible k-points. The sums over the Fermi surface are at 300 K, without spin–orbit coupling. The plasma frequency is Drude's, unscreened. All electrons are taken to have one mean free path λ, which isn't calculated. Correlations that make electrons heavier are left out."], "values": {"plasma_frequency_eV": 4.14, "rms_fermi_velocity_1e5_m_per_s": 4.5, "resistivity_times_mean_free_path_1e-16_ohm_m2": 13.6, "lowest_plasma_frequency_eV": 4.08, "highest_plasma_frequency_eV": 4.17, "resistivity_times_mean_free_path_along_best_axis_1e-16_ohm_m2": 13.3, "resistivity_times_mean_free_path_along_worst_axis_1e-16_ohm_m2": 14.0}, "structure": {"cell": {"a": 4.734, "c": 23.184}, "sites": [["Sc", "6c", 0, 0, 0.1174], ["Sc", "6c", 0, 0, 0.3689], ["Pd", "6c", 0, 0, 0.2452], ["Cu", "3a", 0, 0, 0], ["In", "3b", 0, 0, 0.5]], "relaxed_in": "r²SCAN", "starting_structure": "a calculated one from the Alexandria database"}, "ground_state": {"method": "r²SCAN", "program": "dft", "energy_above_hull_meV_per_atom": 38, "magnetic_order": "none"}, "notes_on_the_results": {"notes": ["The plasma frequency is 4.17 eV in the ab plane and 4.08 along c, with a root mean square of 4.14. On their own k-mesh, these sums have 0.61 states per eV and atom at the Fermi level.", "The resistivity times λ is 13.3 × 10⁻¹⁶ Ω m² in the ab plane and 14.0 along c, with a harmonic mean of 13.6."]}, "run_times": {"this_property": ["r²SCAN single point with band energies, 2 runs (8 atoms, 338 k-points): 13 s (bands at 58 k-points) and 20 s (bands at 144 k-points) on 4 vCPUs (AMD EPYC).", "r²SCAN single point with band energies, 3 runs (8 atoms, 338 k-points): from 15 s (bands at 396 k-points) to 16 s (bands at 320 k-points) on 16 vCPUs (AMD EPYC), summing to 46 s.", "BoltzTraP2, band interpolation and Boltzmann transport, 3 runs (8 atoms, 5 bands): from 4 s (58 irreducible k-points) to 6 s (396 irreducible k-points) on 4 vCPUs (AMD EPYC), summing to 15 s.", "Together these used 15 vCPU-minutes."]}}